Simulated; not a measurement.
{"formula": "YMg2Pd5", "space_group": "I4/mmm", "property": "relaxed structure and formation energy", "method": {"name": "r²SCAN", "program": "dft", "known_error": "On alloys and other crystals with few anions or none in our tests, it missed measured formation enthalpies by 0.05 eV per atom and volumes by 1.5% on average. Its competing phases and elements may have used any of our builds. Put on one zero, their energies agreed within 0.13 meV per atom in nine of ten, but about one magnetic run in fifty ended in another state."}, "notes": ["A learned potential took the relaxation's first steps, and DFT finished it. No distortion of lower symmetry was looked for, except any that an order of spins or orbitals brings, so the crystal may be unstable against one.", "The hull is built from a list of measured and predicted phases of these elements, in the same method. Most of those were relaxed by a learned potential and then loosely by DFT, which in a few left the potential's cell as it was.", "In our tests the cohesive energies of 22 transition metals missed by 0.4 eV per atom on average, and a compound carries its elements' errors in proportion.", "The states at the Fermi level are averaged over about 0.1 eV.", "A label such as Pd1 counts that element's sites, in the structure's order.", "The formation energy is relative to hcp Y (ferromagnetic in r²SCAN, unlike the real metal; the moments lower that metal by about 40 meV per Y atom), hcp Mg and fcc Pd (ferromagnetic in r²SCAN, unlike the real metal; the moments lower that metal by about 10 meV per Pd atom).", "Our list of phases has no other structure of this formula, so none was compared."], "structure": {"cell": {"a": 4.199, "c": 14.925}, "sites": [["Y", "2a", 0, 0, 0], ["Mg", "4e", 0, 0, 0.2519], ["Pd", "2b", 0, 0, 0.5], ["Pd", "8g", 0, 0.5, 0.1358]], "relaxed_in": "r²SCAN", "before_relaxation": {"source": "a calculated one from the Alexandria database", "space_group": "I4/mmm", "cell": {"a": 4.221, "c": 15.166}, "sites": [["Y", "2a", 0, 0, 0], ["Mg", "4e", 0, 0, 0.2518], ["Pd", "2b", 0, 0, 0.5], ["Pd", "8g", 0, 0.5, 0.1358]]}}, "values": {"formation_energy_eV_per_atom": -0.776, "energy_above_hull_meV_per_atom": 24, "cohesive_energy_eV_per_atom": 4.28, "band_gap_eV": 0.0, "states_at_fermi_level_per_eV_per_atom": 0.28, "unenhanced_sommerfeld_coefficient_mJ_per_K2_per_mol_of_atoms": 0.67, "density_g_per_cm3": 8.45, "volume_Å3_per_atom": 16.44, "magnetic_order": "none", "dimensions_of_bonding": 3, "is_polar": false, "nearest_neighbours_Å": {"Mg–Pd": 2.69, "Pd–Pd": 2.92, "Y–Pd": 2.92}, "neighbours": {"Y": "12 Pd (8 at 2.92 and 4 at 2.97 Å) [cuboctahedron]", "Mg": "8 Pd (4 at 2.69 and 4 at 2.72 Å) and 4 Mg at 2.97 Å [cuboctahedron]", "Pd1": "8 Pd at 2.92 Å and 4 Y at 2.97 Å [cuboctahedron]", "Pd2": "4 Mg (2 at 2.69 and 2 at 2.72 Å), 2 Y at 2.92 Å and 6 Pd (2 at 2.92 and 4 at 2.97 Å)"}, "shortest_distances_of_other_pairs_Å": {"Y–Mg": 3.76}, "lowest_mixture_of_other_formulas": [{"formula": "MgPd", "space_group": "Pm-3m", "share_of_atoms": 0.5, "formation_energy_eV_per_atom": -0.717, "structure_is_from": "the Materials Project"}, {"formula": "YPd3", "space_group": "Pm-3m", "share_of_atoms": 0.5, "formation_energy_eV_per_atom": -0.883, "structure_is_from": "the Materials Project"}], "energy_above_that_mixture_meV_per_atom": 24}, "notes_on_the_results": {"notes": ["The relaxed crystal is itself among the listed phases, one from Alexandria.", "No lower state came from starting with parallel spins."]}, "run_times": {"relaxation_and_ground_state": ["The learned potential PET-MAD, first guess at the structure, which DFT may not use (8 atoms): 9 s on 4 vCPUs (Intel Xeon).", "r²SCAN single point, 5 runs (8 atoms): from 6 s (243 k-points, light settings) to 17 s (800 k-points) on 4 vCPUs (AMD EPYC), summing to 52 s.", "r²SCAN relaxation (8 atoms, 400 k-points, 4 steps): 17 s on 4 vCPUs (AMD EPYC).", "r²SCAN relaxation (8 atoms, 800 k-points, 4 steps): 11 s on 16 vCPUs (AMD EPYC).", "r²SCAN single point with band energies (8 atoms, 400 k-points, bands at 172 k-points): 24 s on 4 vCPUs (AMD EPYC).", "Together these used 9.7 vCPU-minutes."]}}